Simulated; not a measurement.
{"formula": "CaGa2O4", "space_group": "Fd-3m", "property": "band gap", "method": {"name": "HSE06, without phonons or spin–orbit coupling, but for the values that name the coupling", "program": "dft", "known_error": "In our tests on crystals other than halides to which it gave 4 to 6 eV, HSE06 missed 14 measured band gaps by 0.4 eV on average, nearly always too narrow, and 28 edges of absorption by as much, either way."}, "values": {"band_gap_eV": 4.55, "gap_type": "indirect", "valence_top_at": "X", "conduction_bottom_at": "Γ", "least_direct_gap_eV": 4.59, "least_direct_gap_at": "Γ", "band_gap_with_spin_orbit_eV": 4.55}, "structure": {"origin_choice": 2, "cell": {"a": 8.689}, "sites": [["Ca", "8a", 0.125, 0.125, 0.125], ["Ga", "16d", 0.5, 0.5, 0.5], ["O", "32e", 0.2685, 0.2685, 0.2685]], "relaxed_in": "r²SCAN", "starting_structure": "a calculated one from the Open Quantum Materials Database"}, "ground_state": {"method": "r²SCAN", "program": "dft", "energy_above_hull_meV_per_atom": 93, "band_gap_eV": 3.47, "magnetic_order": "none"}, "notes_on_the_results": {"notes": ["Spin–orbit coupling doesn't change the gap in r²SCAN on this structure, and so is taken not to change HSE06's.", "The remaining notes are on the crystal's structure and ground state.", "The crystal lies 93 meV per atom above another structure of this formula, a measured one (COD 2002270) in space group Pna2_1."]}, "run_times": {"this_property": ["HSE06 single point with band energies (14 atoms, 3×3×3 k-mesh, bands at 3 k-points): 8 s on 16 vCPUs (AMD EPYC).", "r²SCAN+SOC single point with band energies (14 atoms, 4×4×4 k-mesh, with a search for the band edges over many further k-points): 6 s on 16 vCPUs (AMD EPYC).", "Together these used 3.7 vCPU-minutes.", "Of these, the runs added for a study of the band edges with spin–orbit coupling (methods run: r²SCAN+SOC) used 96 vCPU-seconds.", "A calculation may also rest on runs that weren't added for it."]}}